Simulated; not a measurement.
{"formula": "Ca2AgGaN", "space_group": "P2_1/m", "property": "relaxed structure and formation energy", "method": {"name": "r²SCAN", "program": "dft", "known_error": "On compounds other than oxides and halides in our tests, it missed measured formation enthalpies by 0.06 eV per atom and volumes by 1.6% on average. Its competing phases and elements may have used any of our builds. Put on one zero, their energies agreed within 0.13 meV per atom in nine of ten, but about one magnetic run in fifty ended in another state."}, "notes": ["A learned potential took the relaxation's first steps, and DFT finished it. No distortion of lower symmetry was looked for, except any that an order of spins or orbitals brings, so the crystal may be unstable against one.", "The hull is built from a list of measured and predicted phases of these elements, in the same method. Most of those were relaxed by a learned potential and then loosely by DFT, which in a few left the potential's cell as it was.", "In our tests the cohesive energies of 22 transition metals missed by 0.4 eV per atom on average, and a compound carries its elements' errors in proportion.", "The states at the Fermi level are averaged over about 0.1 eV.", "A label such as Ca1 counts that element's sites, in the structure's order.", "The formation energy is relative to fcc Ca, fcc Ag, α-Ga and N₂ molecules.", "Our list of phases has no other structure of this formula, so none was compared."], "structure": {"cell": {"a": 7.394, "b": 3.621, "c": 8.139, "beta": 115.34}, "sites": [["Ca", "2e", 0.1807, 0.25, 0.1615], ["Ca", "2e", 0.7344, 0.25, 0.1723], ["Ag", "2e", 0.4265, 0.25, 0.5999], ["Ga", "2e", 0.9169, 0.25, 0.5724], ["N", "2e", 0.0469, 0.25, 0.8357]], "relaxed_in": "r²SCAN", "before_relaxation": {"source": "a calculated one from the Alexandria database", "space_group": "P2_1/m", "cell": {"a": 7.567, "b": 3.603, "c": 8.282, "beta": 116.56}, "sites": [["Ca", "2e", 0.1814, 0.25, 0.1614], ["Ca", "2e", 0.7373, 0.25, 0.1699], ["Ag", "2e", 0.4255, 0.25, 0.6038], ["Ga", "2e", 0.9089, 0.25, 0.5709], ["N", "2e", 0.0445, 0.25, 0.8361]]}}, "values": {"formation_energy_eV_per_atom": -0.622, "energy_above_hull_meV_per_atom": 73, "cohesive_energy_eV_per_atom": 3.56, "band_gap_eV": 0.0, "states_at_fermi_level_per_eV_per_atom": 0.28, "unenhanced_sommerfeld_coefficient_mJ_per_K2_per_mol_of_atoms": 0.67, "density_g_per_cm3": 4.58, "volume_Å3_per_atom": 19.7, "magnetic_order": "none", "dimensions_of_bonding": 3, "is_polar": false, "nearest_neighbours_Å": {"Ga–N": 1.94, "Ca–N": 2.4, "Ag–Ag": 2.94}, "neighbours": {"Ca1": "3 N (1 at 2.40 and 2 at 2.48 Å), 2 Ga at 3.14 Å and 3 Ag (1 at 3.24 and 2 at 3.26 Å)", "Ca2": "2 N at 2.45 Å (95° apart), 3 Ga (1 at 2.94 and 2 at 3.11 Å) and 2 Ag at 3.17 Å", "Ag": "2 Ag at 2.94 Å, 2 Ga at 2.94 Å and 5 Ca (2 at 3.17, 1 at 3.24 and 2 at 3.26 Å)", "Ga": "1 N at 1.94 Å, 2 Ga at 2.72 Å, 2 Ag at 2.94 Å and 5 Ca (1 at 2.94, 2 at 3.11 and 2 at 3.14 Å)", "N": "1 Ga at 1.94 Å and 5 Ca (1 at 2.40, 2 at 2.45 and 2 at 2.48 Å) [NGaCa₅ octahedron, angles 85 to 95°]"}, "shortest_distances_of_other_pairs_Å": {"Ca–Ca": 3.34}, "lowest_mixture_of_other_formulas": [{"formula": "CaAgGa", "space_group": "Imm2", "share_of_atoms": 0.412, "formation_energy_eV_per_atom": -0.464, "structure_is_by_analogy": true}, {"formula": "Ca6GaN5", "space_group": "P6_3/mcm", "share_of_atoms": 0.282, "formation_energy_eV_per_atom": -0.975, "structure_is_from": "the Materials Project"}, {"formula": "Ca5Ga2N4", "space_group": "Cmce", "share_of_atoms": 0.216, "formation_energy_eV_per_atom": -0.931, "structure_is_from": "the Materials Project"}, {"formula": "Ca6Ag16N", "space_group": "Im-3m", "share_of_atoms": 0.09, "formation_energy_eV_per_atom": -0.31, "structure_is_from": "the Materials Project"}], "energy_above_that_mixture_meV_per_atom": 73}, "notes_on_the_results": {"notes": ["Through its 3 N, Ca1 shares edges with 3 Ca, and corners with 6 Ca (Ca–N–Ca 94 to 179°). Through its 2 N, Ca2 shares an edge with 1 Ca, and corners with 6 Ca (Ca–N–Ca 94 to 179°). That count leaves out Ag and Ga.", "No moments survive from a start with parallel spins. The first, coarse run had moments, which died in the relaxation.", "Its electrons could fill whole bands, but these overlap the next by at least 1.20 eV."]}, "run_times": {"relaxation_and_ground_state": ["The learned potential PET-MAD, first guess at the structure, which DFT may not use (10 atoms): 16 s on 4 vCPUs (AMD EPYC).", "r²SCAN single point, 2 runs (10 atoms): 15 s (168 k-points, light settings) and 18 s (50 k-points, spin-polarised) on 4 vCPUs (AMD EPYC).", "r²SCAN single point, 2 runs (10 atoms): 11 s (168 k-points, spin-polarised, light settings) and 14 s (420 k-points) on 16 vCPUs (AMD EPYC).", "r²SCAN relaxation, 2 runs (10 atoms): 21 s (420 k-points, 5 steps) and 29 s (216 k-points, spin-polarised, 7 steps) on 16 vCPUs (AMD EPYC).", "r²SCAN single point with band energies (10 atoms, 240 k-points, bands at 314 k-points): 12 s on 16 vCPUs (AMD EPYC).", "Together these used 26 vCPU-minutes."]}}